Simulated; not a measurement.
{"formula": "Ca2Ru2Si2B", "space_group": "C2/m", "property": "Bader charges", "method": {"name": "r²SCAN, with Bader's analysis of the density", "program": "our DFT code", "known_error": "In our tests on over 100 crystals, our DFT code's and VASP's mean charges of an element differed by 0.01 e in the median, and by about 0.3 e at most, in perchlorates, where our DFT code's match a calculation with all the electrons."}, "notes": ["A Bader charge is not an oxidation state: in a salt it's usually smaller, and in an alloy it also counts how the atoms share the space.", "Our own script averages the atoms' charges, and gives any maximum of the density on a bond between two like atoms of a non-metal or metalloid to those atoms.", "Electrons between the atoms, as in an electride, count as an atom's unless the density has a maximum there."], "values": {"mean_charges_e": {"Ca": 1.41, "Ru": -1.12, "Si": -0.15, "B": -0.29}, "mean_basin_volumes_Å3": {"Ca": 13.4, "Ru": 22.3, "Si": 19.9, "B": 13.2}}, "structure": {"cell": {"a": 10.861, "b": 4.197, "c": 7.192, "beta": 130.59}, "sites": [["Ca", "4i", 0.4303, 0, 0.1681], ["Ru", "4i", 0.2115, 0, 0.3237], ["Si", "4i", 0.159, 0, 0.5981], ["B", "2a", 0, 0, 0]], "relaxed_in": "r²SCAN", "starting_structure": "a calculated one from the Alexandria database"}, "ground_state": {"method": "r²SCAN", "program": "our DFT code", "energy_above_hull_meV_per_atom": 31, "magnetic_order": "none"}, "run_times": {"this_property": ["Our DFT code, r²SCAN single point with Bader charges (7 atoms, 720 k-points): 11 s on 16 vCPUs (AMD EPYC)."]}}